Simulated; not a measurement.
{"formula": "NaCuZr2F11", "space_group": "P-1", "property": "surface energy and band edges", "of": {"face": "(0 1 1)", "termination": "half a plane of F, with 2 F at 0.51 Å beneath it as cut"}, "method": {"name": "r²SCAN on a slab, with HSE06 for the band edges that are marked so", "program": "dft", "known_error": "Magnets with a gap are untested, and on ten faces of other crystals ionisation energies were on average 0.8 eV too low in r²SCAN and 0.4 eV off in HSE06, and up to 1.7 and 1.1 too low."}, "notes": ["The slab was started in the crystal's magnetic order, and no other was tried at the face.", "The band edges are the crystal's own, and leave out the face's states in the gap.", "The moments are sizes, for each element's outermost atoms, however deep those lie. Each is within a sphere whose radius is about 0.4 of its atom's shortest bond, so a change in that bond at the face changes the value by that alone.", "The cut leaves half of one plane on each side, and a face that ends in a whole plane can have very different values.", "The cut breaks 5.0 Zr–F (2.10 to 2.15 Å) and 3.3 Cu–F (2.33 Å) bonds per nm², for the two new faces together.", "The slab's atoms weren't shaken in DFT, so any distortion that orders the orbitals at the face may have been missed. In our tests with a U on six faces whose ions have a choice of orbitals, shaking lowered two surface energies, by 12 and 23%.", "The slab is bare and stoichiometric. A learned potential (PET-OMat) chose its cut and starting positions, from which r²SCAN relaxed it, with its middle held. A reconstruction may have been missed.", "The remaining notes are on the crystal's structure and ground state.", "r²SCAN can choose the wrong magnetic order, or give one to a crystal that really has none."], "caution": "Some of these results are doubtful; see the notes after them.", "values": {"surface_energy_J_per_m2": 0.36, "ionisation_energy_eV": 7.83, "electron_affinity_eV": 6.26, "ionisation_energy_hse06_eV": 9.88, "electron_affinity_hse06_eV": 4.8, "gap_at_face_eV": 1.15, "filled_surface_states_above_valence_top_eV": 0.14, "empty_surface_states_below_conduction_bottom_eV": 0.28, "tensile_surface_stress_averaged_over_directions_N_per_m": 0.2, "outer_atoms_move_out_from_slab_middle_A": {"F": -0.18}, "moment_within_spheres_of_topmost_atoms_μB": {"Cu": 0.79}, "their_moment_within_spheres_in_the_crystal_μB": {"Cu": 0.8}}, "structure": {"cell": {"a": 5.426, "b": 5.776, "c": 7.657, "alpha": 110.5, "beta": 96.31, "gamma": 106.27}, "sites": [["Na", "1a", 0, 0, 0], ["Cu", "1g", 0, 0.5, 0.5], ["Zr", "2i", 0.4853, 0.2679, 0.7636], ["F", "1f", 0.5, 0, 0.5], ["F", "2i", 0.1997, 0.9326, 0.7226], ["F", "2i", 0.2013, 0.3802, 0.6512], ["F", "2i", 0.2542, 0.5098, 0.3481], ["F", "2i", 0.2247, 0.8011, 0.1145], ["F", "2i", 0.3612, 0.3316, 0.0294]], "relaxed_in": "r²SCAN", "starting_structure": "a calculated one from the Materials Project", "slab": {"atoms": 150, "thickness_A": 17.5, "surface_cell": {"a": 10.85, "b": 11.09, "gamma": 94.0}}}, "ground_state": {"method": "r²SCAN", "program": "dft", "energy_above_hull_meV_per_atom": 13, "magnetic_order": "ferromagnetic", "kind_of_order_is_decided_in_this_method": false}, "notes_on_the_results": {"notes": ["Relaxing moves F atoms by up to 1.2 Å, so the values are of a face that has rearranged, and may no longer end as it was cut.", "The remaining notes are on the crystal's structure and ground state.", "The magnetic order is undecided, since the lowest states are too close to rank with confidence.", "Without a U, the gap in r²SCAN of a compound with moments on an open d shell can be several times too narrow."]}, "run_times": {"this_property": ["The learned potential PET-OMat, first guess at the structure, which DFT may not use (15 atoms): 10 s on 4 vCPUs (AMD EPYC).", "The learned potential PET-OMat, screening and relaxations of candidate slabs, 4 runs: from 2.9 min (at most 96 atoms, 1 face) to 14 min (at most 96 atoms, 13 faces) on 16 vCPUs, summing to 23 min.", "r²SCAN relaxation in a fixed cell, 10 runs (spin-polarised, cell with vacuum): from 52 s (45 atoms, 9 k-points, 7 steps) to 5.4 min (120 atoms, 6 k-points, 8 steps) on 16 vCPUs (AMD EPYC), summing to 23 min.", "r²SCAN single point, 21 runs (spin-polarised): from 9 s (15 atoms, 60 k-points) to 2.2 min (120 atoms, 8 k-points, cell with vacuum) on 16 vCPUs (AMD EPYC), summing to 17 min.", "r²SCAN single point with band energies, 5 runs (spin-polarised, cell with vacuum): from 2.2 min (60 atoms, 12 k-points, bands at 29 k-points) to 5.1 min (150 atoms, 4 k-points, bands at 14 k-points) on 16 vCPUs (AMD EPYC), summing to 17 min.", "r²SCAN single point with band energies (15 atoms, 45 k-points, bands at 1 k-point, spin-polarised): 17 s on 4 vCPUs (AMD EPYC).", "HSE06 single point with band energies (15 atoms, 45 k-points, bands at 4 k-points, spin-polarised): 45 s on 16 vCPUs (AMD EPYC).", "HSE06 single point, 5 runs (spin-polarised, cell with vacuum): from 1.9 min (60 atoms, 4 k-points) to 11 min (90 atoms, 4 k-points) on 16 vCPUs (AMD EPYC), summing to 23 min.", "Together these used 28 vCPU-hours.", "These runs were for 5 cuts of its faces together."]}}